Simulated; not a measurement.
{"formula": "CuGaTe2", "space_group": "I-42d", "property": "quasiparticle band gap", "method": {"name": "G₀W₀ from r²SCAN with the DFT code's correction for the incomplete basis, without phonons or spin–orbit coupling, but for the values that name the coupling", "program": "The DFT code, with the basis correction from", "known_error": "In our tests on 40 compounds of Cu, G₀W₀ from r²SCAN with the basis correction and the self-energy's diagonal alone missed 26 measured band gaps by 0.3 eV on average (by 14% in the median) and by 0.8 at worst, and was too wide in 6 and too narrow in 20. It lay from 0.19 eV below to 0.78 eV above the 14 measured optical gaps, which excitons can lower, and differed from them by 7% in the median. Spin–orbit coupling was included in those tests."}, "notes": ["For the gap with spin–orbit coupling, each band edge is moved as the coupling moves it in r²SCAN."], "caution": "The crystal's structure or ground state is in some doubt; see the notes after the results.", "structure": {"cell": {"a": 6.002, "c": 11.954}, "sites": [["Cu", "4a", 0, 0, 0], ["Ga", "4b", 0, 0, 0.5], ["Te", "8d", 0.2382, 0.25, 0.125]], "relaxed_in": "r²SCAN+rVV10", "starting_structure": "a calculated one from the Materials Project"}, "values": {"band_gap_eV": 1.41, "gap_type": "direct", "valence_top_at": "Γ", "conduction_bottom_at": "Γ", "least_direct_gap_eV": 1.41, "numerical_error_eV": 0.25, "quasiparticle_weight_at_valence_top": 0.73, "quasiparticle_weight_at_conduction_bottom": 0.77, "gap_between_the_same_states_in_r²SCAN_eV": 0.79, "gap_between_the_same_states_with_bare_exchange_eV": 7.8, "band_gap_with_spin_orbit_eV": 1.23, "least_direct_gap_with_spin_orbit_eV": 1.23}, "measured": ["The measured band gap is 1.24 eV, at about 300 K, taken here to be of the form with space group I-42d (quoted by Woods-Robinson et al., arXiv:1910.08153, 2019).", "A measured gap includes the effects of vibrations and of spin–orbit coupling, which usually narrow it, and an optical one is lower again by the exciton's binding. Where the gap is indirect, a value that isn't said to be direct or indirect may be the lowest direct gap.", "Measured: band gap 1.23 eV (chalcopyrite).", "Measured: band gap 1.2 eV."], "ground_state": {"method": "r²SCAN+rVV10", "program": "dft", "energy_above_hull_meV_per_atom": 0, "band_gap_eV": 0.78, "band_gap_with_spin_orbit_eV": 0.6, "magnetic_order": "none"}, "notes_on_the_results": {"notes": ["G₀W₀ starts from r²SCAN without rVV10, whose gap on this structure is 0.79 eV.", "On 75 k-points, with the screening and the empty bands cut off at 100 eV, G₀W₀'s gap is an unconverged 1.17 eV between the final edge states. Extrapolating the mesh, from 32 and 75 points, changes that by +0.04 eV. The DFT code's own correction for the incomplete basis, taken from two further runs on that finer mesh, one without it and one with it and with the program's own choice of bands and screening cutoff, changes it by +0.21 eV. The numerical error is about ±0.25 eV, mostly from the basis. The basis's share of that error isn't measured for this crystal, but is taken as 40% of the correction, and at least 0.25 eV.", "The compact d levels of Cu converge very slowly with the basis in GW, so where they form a band edge, the gap rests on the DFT code's correction for that basis, and may be off by a few tenths of an eV.", "As is usual, this G₀W₀ takes only the self-energy's diagonal, and linearises the quasiparticle equation. The weights Z are from the runs without the basis correction.", "The DFT code gives the quasiparticle levels and their correction for the basis, and our own scripts extrapolate them in k-points and interpolate them onto a denser mesh of k-points.", "The remaining notes are on the crystal's structure and ground state.", "Learned potentials relaxed some other structures of this formula and put them higher, and DFT didn't calculate them, so one may still be lower."]}, "run_times": {"this_property": ["G₀W₀@r²SCAN quasiparticle energies with their ground state (8 atoms, 32 k-points, 553 bands, 100 eV screening cutoff): 5.2 min on 4 vCPUs (AMD EPYC).", "G₀W₀@r²SCAN quasiparticle energies with their ground state (8 atoms, 75 k-points, 553 bands, 100 eV screening cutoff): 14 min on 16 vCPUs (Intel Xeon).", "r²SCAN+rVV10 single point with band energies, 2 runs (8 atoms, 5×5×5 k-mesh): 17 s (bands at 1 k-point) and 20 s (bands at 11 k-points) on 4 vCPUs (AMD EPYC).", "G₀W₀@r²SCAN quasiparticle energies without the basis correction, with their ground state (8 atoms, 75 k-points, 553 bands, 100 eV screening cutoff): 97 s on 4 vCPUs (Intel Xeon).", "G₀W₀@r²SCAN quasiparticle energies with the basis correction, with their ground state (8 atoms, 75 k-points, 354 bands, 100 eV screening cutoff): 92 s on 4 vCPUs (Intel Xeon).", "r²SCAN single point, 2 runs (8 atoms): 11 s (75 k-points) and 11 s (200 k-points) on 4 vCPUs (AMD EPYC).", "r²SCAN single point with band energies, 3 runs (8 atoms, 5×5×5 k-mesh): from 9 s (bands at 1 k-point) to 25 s (bands at 70 k-points) on 4 vCPUs (AMD EPYC), summing to 44 s.", "r²SCAN+SOC single point with band energies (8 atoms, 75 k-points, with a search for the band edges): 48 s on 16 vCPUs (AMD EPYC).", "Together these used 4.6 vCPU-hours."]}}